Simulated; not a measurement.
{"formula": "Rb2Cr2O7", "space_group": "C2/c", "property": "Seebeck coefficient against doping and temperature", "of": {"carriers": "electrons"}, "method": {"name": "Boltzmann equation at a constant relaxation time, on r²SCAN's bands with spin–orbit coupling", "program": "The DFT code and BoltzTraP2 26.3.1", "known_error": "In our only tests with gaps over 1 eV in r²SCAN, on three oxides and TiCoSb, whose gaps reach 2.2 eV, it fell short of all 14 measured coefficients, typically by a third."}, "notes": ["BoltzTraP2 interpolated the bands from 37 k-points that symmetry leaves distinct, and misses further points near the edges by about 2 meV.", "Each mass is that of one parabolic band with as many electrons and the same conductivity or Seebeck coefficient.", "The values without an axis are for grains of all orientations side by side. In so low a symmetry the axes are the conductivity's principal ones, which are found anew at each doping and temperature.", "While one sign of carrier conducts, the coefficient depends on how the relaxation time changes with energy, and not on its length. The second set of values has scattering in proportion to the density of states, which in doped crystals missed measurements by more, nearly always falling short, and sometimes had the wrong sign.", "Doping only moves the Fermi level in the static crystal's bands, which is crude at 10²¹ per cm³. Phonon drag and polarons are left out, and whether the crystal can be so doped or so heated isn't calculated.", "The remaining notes are on the crystal's structure and ground state.", "In a chromate or an alkali metal's vanadate, the gap in r²SCAN can be too wide, as four were by 15 to 23% in our tests."], "caution": "Some of these results are doubtful; see the notes after them.", "values": {"net_doping_per_cm3": [1e+18, 1e+19, 1e+20, 1e+21], "seebeck_coefficient_microvolt_per_K": {"300 K": [-785, -587, -388, -189], "600 K": [-834, -636, -438, -238], "900 K": [-859, -660, -462, -262]}, "seebeck_coefficient_with_scattering_by_density_of_states_microvolt_per_K": {"300 K": [-765, -566, -368, -172], "600 K": [-820, -622, -424, -224], "900 K": [-849, -650, -452, -252]}, "seebeck_coefficient_by_axis_microvolt_per_K": {"best conducting": {"300 K": [-779, -580, -382, -181], "600 K": [-822, -624, -425, -225], "900 K": [-846, -648, -449, -249]}, "second": {"300 K": [-773, -574, -376, -176], "600 K": [-821, -622, -424, -224], "900 K": [-884, -685, -487, -287]}, "third": {"300 K": [-819, -620, -422, -225], "600 K": [-868, -669, -471, -272], "900 K": [-848, -650, -451, -252]}}, "conductivity_over_relaxation_time_1e18_per_ohm_m_s": {"300 K": [0.0015, 0.015, 0.15, 1.3], "600 K": [0.00083, 0.0083, 0.082, 0.77], "900 K": [0.00056, 0.0056, 0.055, 0.52]}, "conductivity_over_relaxation_time_by_axis_1e18_per_ohm_m_s": {"best conducting": {"300 K": [0.0021, 0.021, 0.2, 1.8], "600 K": [0.0011, 0.011, 0.1, 0.97], "900 K": [0.00067, 0.0067, 0.066, 0.62]}, "second": {"300 K": [0.0015, 0.015, 0.15, 1.3], "600 K": [0.00074, 0.0074, 0.073, 0.67], "900 K": [0.00053, 0.0053, 0.053, 0.52]}, "third": {"300 K": [0.00094, 0.0094, 0.093, 0.9], "600 K": [0.00069, 0.0069, 0.069, 0.67], "900 K": [0.00047, 0.0047, 0.046, 0.44]}}, "fermi_level_above_the_conduction_band_bottom_eV": {"300 K": [-0.19, -0.13, -0.07, -0.01], "600 K": [-0.43, -0.31, -0.19, -0.07], "900 K": [-0.69, -0.51, -0.33, -0.15]}, "conductivity_mass_in_electron_masses": {"300 K": [19, 19, 19, 21], "600 K": [34, 34, 34, 37], "900 K": [51, 51, 51, 54]}, "seebeck_mass_in_electron_masses": {"300 K": [9.6, 9.6, 9.5, 8.8], "600 K": [7.0, 7.0, 7.0, 6.6], "900 K": [5.6, 5.6, 5.6, 5.4]}, "highest_power_factor_over_relaxation_time_1e10_W_per_m_K2_s": {"300 K": 4.8, "600 K": 4.4, "900 K": 3.6}, "doping_at_that_power_factor_per_cm3": {"300 K": 1e+21, "600 K": 1e+21, "900 K": 1e+21}, "seebeck_coefficient_at_that_power_factor_microvolt_per_K": {"300 K": -193, "600 K": -238, "900 K": -262}, "gap_of_these_bands_eV": 3.1}, "structure": {"cell": {"a": 13.326, "b": 7.605, "c": 7.712, "beta": 91.57}, "sites": [["Rb", "8f", 0.1461, 0.1453, 0.3516], ["Cr", "8f", 0.101, 0.3289, 0.859], ["O", "4e", 0, 0.5632, 0.25], ["O", "8f", 0.0585, 0.2016, 0.0073], ["O", "8f", 0.1583, 0.2093, 0.7203], ["O", "8f", 0.1763, 0.4737, 0.9397]], "relaxed_in": "r²SCAN", "starting_structure": "a measured one from the Crystallography Open Database"}, "ground_state": {"method": "r²SCAN", "program": "dft", "energy_above_hull_meV_per_atom": 0, "magnetic_order": "none"}, "notes_on_the_results": {"notes": ["The electrons are so heavy that they may hop rather than move in bands, which the calculation assumes.", "The bands have a gap of 3.10 eV, against a gap of 3.11 eV without spin–orbit coupling.", "Within 0.3 eV of their bottom, the conduction bands have minima at Γ (one valley), at the zone-boundary point k = (0, 0, 0.5) (one valley, 0.03 eV higher), at the zone-boundary point k = (1, 0, 0) (one valley, 0.09 eV higher), at the zone-boundary point k = (0, 0, 0.5) (one valley, 0.13 eV higher) and further off at other points. Here k is in the reciprocal axes of the conventional cell. Valleys with a barrier of under 15 meV between them count as one.", "The highest power factor is sought among the dopings of 10¹⁷ to 10²¹ per cm³ that give the coefficient the carriers' own sign, and leave the Fermi level within 0.5 eV of the gap. At 600 and 900 K it is still rising at one of those limits."]}, "run_times": {"this_property": ["r²SCAN+SOC single point with band energies, 2 runs (22 atoms, 3×3×3 k-mesh): 26 s (bands at 36 k-points) and 37 s (bands at 37 k-points) on 16 vCPUs (AMD EPYC).", "BoltzTraP2, band interpolation and Boltzmann transport (22 atoms, 22 bands, 37 irreducible k-points): 5 s on 4 vCPUs (Intel Xeon).", "BoltzTraP2, band interpolation and search for valleys (22 atoms, 22 bands, 37 irreducible k-points): 2 s on 4 vCPUs (Intel Xeon).", "Together these used 17 vCPU-minutes."]}}